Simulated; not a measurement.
{"formula": "C44H28LiN4", "space_group": "P-1", "property": "relaxed structure and formation energy", "method": {"name": "r²SCAN+rVV10", "program": "dft", "known_error": "On molecular and organic crystals with hydrogen in our tests, none with a Hubbard U, it put 14 formation energies 0.1 eV per atom below their measured enthalpies, and made volumes 5% too small, on average. Its competing phases and elements may have used any of our builds. Put on one zero, their energies agreed within 0.13 meV per atom in nine of ten, but about one magnetic run in fifty ended in another state."}, "notes": ["The formation energy leaves out zero-point energy, which matters with so much hydrogen.", "The cohesive energy is relative to free atoms, and not to free molecules.", "An organic compound can lie far above the hull and still keep, since its bonds change only over high barriers.", "The groups are judged by their atoms' distances, and leave out bonds to metals.", "A label such as C1 counts that element's sites, in the structure's order.", "The formation energy is relative to bcc Li, graphite, N₂ molecules and H₂ molecules.", "Our list of phases has no other structure of this formula, so none was compared.", "Its gap is called direct or indirect in the zone of the magnetic cell, which is twice as large as the crystal's primitive cell and folds its bands.", "r²SCAN+rVV10 can choose the wrong magnetic order, or give one to a crystal that really has none."], "caution": "Some of these results are doubtful; see the notes after them.", "structure": {"cell": {"a": 6.365, "b": 10.177, "c": 11.978, "alpha": 93.4, "beta": 100.02, "gamma": 101.08}, "sites": [["Li", "1a", 0, 0, 0], ["C", "2i", 0.0326, 0.9153, 0.7536], ["C", "2i", 0.0072, 0.5866, 0.1934], ["C", "2i", 0.0298, 0.7256, 0.2057], ["C", "2i", 0.1202, 0.3209, 0.4288], ["C", "2i", 0.1529, 0.9555, 0.6652], ["C", "2i", 0.1576, 0.5298, 0.1459], ["C", "2i", 0.174, 0.173, 0.267], ["C", "2i", 0.1909, 0.3892, 0.5367], ["C", "2i", 0.2015, 0.8079, 0.1702], ["C", "2i", 0.2507, 0.2447, 0.3822], ["C", "2i", 0.3196, 0.0635, 0.8358], ["C", "2i", 0.3136, 0.1968, 0.1872], ["C", "2i", 0.3328, 0.0478, 0.7167], ["C", "2i", 0.3292, 0.612, 0.1105], ["C", "2i", 0.3531, 0.7523, 0.1217], ["C", "2i", 0.3937, 0.3836, 0.5996], ["C", "2i", 0.3963, 0.7168, 0.8877], ["C", "2i", 0.4409, 0.191, 0.0304], ["C", "2i", 0.4535, 0.2384, 0.4471], ["C", "2i", 0.4634, 0.1616, 0.9167], ["C", "2i", 0.4768, 0.7116, 0.7902], ["C", "2i", 0.4752, 0.6918, 0.4457], ["N", "2i", 0.1368, 0.9819, 0.8561], ["N", "2i", 0.268, 0.1387, 0.078], ["H", "2i", 0.0371, 0.6739, 0.6209], ["H", "2i", 0.0861, 0.2298, 0.7566], ["H", "2i", 0.1277, 0.477, 0.7792], ["H", "2i", 0.1036, 0.9222, 0.5756], ["H", "2i", 0.0867, 0.4468, 0.5716], ["H", "2i", 0.1432, 0.4215, 0.1367], ["H", "2i", 0.2185, 0.9161, 0.1787], ["H", "2i", 0.2405, 0.6657, 0.9025], ["H", "2i", 0.3176, 0.697, 0.3963], ["H", "2i", 0.4018, 0.6521, 0.7108], ["H", "2i", 0.4562, 0.1031, 0.6765], ["H", "2i", 0.4507, 0.4369, 0.6837], ["H", "2i", 0.4485, 0.5678, 0.0753], ["H", "2i", 0.4465, 0.8229, 0.5871]], "relaxed_in": "r²SCAN+rVV10", "before_relaxation": {"source": "a measured one from the Crystallography Open Database", "space_group": "P-1", "cell": {"a": 6.43, "b": 10.354, "c": 12.302, "alpha": 95.31, "beta": 99.35, "gamma": 101.15}, "sites": [["Li", "1a", 0, 0, 0], ["C", "2i", 0.0242, 0.9185, 0.7553], ["C", "2i", 0.0278, 0.5864, 0.1918], ["C", "2i", 0.0441, 0.7227, 0.2029], ["C", "2i", 0.1355, 0.3225, 0.4247], ["C", "2i", 0.1435, 0.9586, 0.6698], ["C", "2i", 0.1769, 0.5318, 0.1448], ["C", "2i", 0.1795, 0.1701, 0.2642], ["C", "2i", 0.2076, 0.3892, 0.5327], ["C", "2i", 0.2108, 0.8041, 0.167], ["C", "2i", 0.2565, 0.2409, 0.3793], ["C", "2i", 0.3097, 0.0681, 0.8371], ["C", "2i", 0.3145, 0.1948, 0.1857], ["C", "2i", 0.3198, 0.0509, 0.7204], ["C", "2i", 0.3447, 0.6127, 0.1096], ["C", "2i", 0.3629, 0.7503, 0.1201], ["C", "2i", 0.3998, 0.3764, 0.5931], ["C", "2i", 0.3998, 0.7188, 0.8879], ["C", "2i", 0.4378, 0.1903, 0.0302], ["C", "2i", 0.4508, 0.2286, 0.4423], ["C", "2i", 0.4552, 0.1638, 0.9177], ["C", "2i", 0.4759, 0.7153, 0.7923], ["C", "2i", 0.4785, 0.7033, 0.4506], ["N", "2i", 0.129, 0.986, 0.8569], ["N", "2i", 0.2672, 0.1376, 0.0771], ["H", "2i", 0.0093, 0.6714, 0.6206], ["H", "2i", 0.0714, 0.2383, 0.7664], ["H", "2i", 0.0921, 0.4679, 0.7792], ["H", "2i", 0.104, 0.9301, 0.5897], ["H", "2i", 0.1121, 0.4451, 0.5622], ["H", "2i", 0.1708, 0.4372, 0.1355], ["H", "2i", 0.2242, 0.8997, 0.1766], ["H", "2i", 0.2628, 0.6713, 0.9038], ["H", "2i", 0.3439, 0.7148, 0.4111], ["H", "2i", 0.4098, 0.6616, 0.7216], ["H", "2i", 0.4262, 0.0982, 0.6852], ["H", "2i", 0.4549, 0.4287, 0.671], ["H", "2i", 0.4595, 0.5743, 0.0783], ["H", "2i", 0.4608, 0.8282, 0.5873]]}}, "values": {"formation_energy_eV_per_atom": 0.045, "energy_above_hull_meV_per_atom": 206, "cohesive_energy_eV_per_atom": 5.48, "band_gap_eV": 0.57, "gap_is_direct": true, "least_direct_gap_eV": 0.57, "density_g_per_cm3": 1.38, "volume_Å3_per_atom": 9.69, "magnetic_order": "antiferromagnetic", "kind_of_order_is_decided_in_this_method": false, "net_moment_μB_per_formula_unit": 0.0, "covalent_groups_of_non_metals_per_formula_unit": {"C44H28N4": 1}, "dimensions_of_bonding": 0, "is_polar": false, "nearest_neighbours_Å": {"C–H": 1.08, "C–C": 1.36, "C–N": 1.36, "Li–N": 2.03}, "neighbours": {"Li": "4 N (2 at 2.03 and 2 at 2.08 Å) [LiN₄ square]", "C1, C11, C12 and C18": "1 N at 1.36 Å and 2 C at 1.41 to 1.45 Å", "C2, C3, C4, C5, C6, C8, C9, C13, C14, C16, C17, C19, C21 and C22": "1 H at 1.08 to 1.09 Å and 2 C at 1.36 to 1.45 Å (C–C–C 106 to 121°)", "C7, C10, C15 and C20": "3 C at 1.40 to 1.48 Å", "N1 and N2": "2 C at 1.36 Å (106° apart) and 1 Li at 2.03 to 2.08 Å", "H1, H2, H3, H4, H5, H6, H7, H8, H9, H10, H11, H12, H13 and H14": "1 C at 1.08 to 1.09 Å"}, "lowest_mixture_of_other_formulas": [{"formula": "C", "share_of_atoms": 0.503}, {"formula": "CH4", "space_group": "I-43m", "share_of_atoms": 0.308, "formation_energy_eV_per_atom": -0.258, "structure_is_from": "the Materials Project"}, {"formula": "NH3", "space_group": "P2_13", "share_of_atoms": 0.156, "formation_energy_eV_per_atom": -0.365, "structure_is_from": "the Materials Project"}, {"formula": "Li2CN2", "space_group": "I4/mmm", "share_of_atoms": 0.033, "formation_energy_eV_per_atom": -0.778, "structure_is_from": "the Materials Project"}], "energy_above_that_mixture_meV_per_atom": 206}, "measured": ["Measured at 273 K: a = 6.430 Å, b = 10.354 Å, c = 12.302 Å, α = 95.31°, β = 99.35° and γ = 101.15° (Gebauer et al., Journal of the Chemical Society, Dalton Transactions, 2000; COD 7009145). The relaxed volume is 5.1% smaller. In the measured cell, the relaxed fractional coordinates put every atom but H within 0.14 Å of its measured place, and every H within 0.26 Å. A measured place of H is often rough, above all where it was found with X-rays, which hardly see H and put it too near the atom that it is bonded to."], "notes_on_the_results": {"notes": ["DFT reaches this structure both by itself and after a learned potential has taken the relaxation's first steps. No distortion of lower symmetry was looked for, except any that an order of spins or orbitals brings, so the crystal may be unstable against one.", "The hull is built from a list of measured and predicted phases of these elements, in the same method. Most of those were relaxed by a learned potential and then loosely by DFT, which in a few left the potential's cell as it was. Unlike the crystal, the competing phases and elements weren't searched for opposed orders of spins that no one atom holds, which could lower some of them.", "Its volume ends 5% smaller than in the measured structure from which it began. The calculation leaves out thermal and zero-point expansion.", "The strongest bonds, judged by their lengths, form separate LiC₄₄N₄H₂₈ groups, and the shortest contact between those is H–H at 2.27 Å. Between atoms other than H it is Li–C at 3.19 Å.", "The magnetic order is undecided, since the lowest states are too close to rank with confidence. Each spin is spread over several atoms or lies between them. The spin density's absolute value adds up to 2.18 μB per formula unit, and the moments within atomic spheres, without their signs, to 0.85. The state that counts as parallel spins has a net moment of 1.00 μB per formula unit, though part of that state's own spin density is opposed, so that its absolute value adds up to 2.15.", "Where a spin is spread over several atoms, as here, the gap in r²SCAN+rVV10 was typically about half of HSE06's in our tests."]}, "run_times": {"relaxation_and_ground_state": ["The learned potential PET-MAD, first guess at the structure, which DFT may not use (77 atoms): 49 s on 4 vCPUs (AMD EPYC).", "r²SCAN+rVV10 single point, 4 runs (77 atoms): from 10 s (16 k-points, light settings) to 33 s (16 k-points, spin-polarised, light settings) on 16 vCPUs, summing to 85 s.", "r²SCAN+rVV10 relaxation, 7 runs (77 atoms): from 51 s (60 k-points, 2 steps) to 2.4 min (128 k-points, 2 steps) on 16 vCPUs (Intel Xeon), summing to 9.9 min.", "r²SCAN+rVV10 single point, 13 runs (154 atoms, spin-polarised): from 17 s (6 k-points, light settings) to 9.0 min (36 k-points) on 16 vCPUs (Intel Xeon), summing to 25 min.", "r²SCAN+rVV10 single point, 6 runs (77 atoms, 12 k-points, spin-polarised, light settings): 34 s to 2.3 min each on 4 vCPUs (Intel Xeon), summing to 7.5 min.", "r²SCAN+rVV10 relaxation (154 atoms, 36 k-points, spin-polarised, 2 steps): 4.8 min on 16 vCPUs (Intel Xeon).", "r²SCAN+rVV10 single point with band energies, 2 runs (154 atoms, 36 k-points, spin-polarised): 2.5 min (bands at 15 k-points) and 3.3 min (bands at 81 k-points) on 16 vCPUs (Intel Xeon).", "Together these used 13 vCPU-hours."]}}